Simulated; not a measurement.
{"formula": "Pt5Se4", "space_group": "P2_1/c", "property": "a structure, formation energy and energy above competing phases from up to four learned potentials", "method": {"name": "a look by learned potentials, starting from the crystal as relaxed in r²SCAN", "program": "UPET 0.3.1; MACE 0.3.16; ASE 3.30", "run_in": "the learned potential PET-MAD", "as_run": ["Learned potentials relaxed the crystal again, with its symmetry kept, so the structure and all values here come from their relaxations and not from DFT's. They give no moments and no gap. This is PET-MAD's structure."], "in_general": "Up to four learned potentials, and not DFT, relax the crystal, its elements and its likeliest competing phases: PET-MAD 1.6 and PET-OMATPES, which learned r²SCAN, and PET-OMat and MACE-MPA-0, which learned PBE. The first that suits it gives the values. None has dispersion or tells magnetic orders apart. For nine in ten dense, nonmagnetic crystals, volume was within 1% of r²SCAN's, and energy above competing phases within 25 meV per atom. ASE relaxes each structure, and our own scripts compare their energies. A gas is taken as a solid, with a fixed correction to r²SCAN's gas in the potentials that learned that functional."}, "notes": ["potential | learned from | space group | volume (Å³ per atom) | formation energy (eV per atom) | height above the lowest mixture (meV per atom)", "Fixed settings of the potentials' relaxations of a crystal and its competing phases, unless a run says otherwise: BFGS moves the atoms and the cell together, in steps of up to 0.15 Å, until the forces are under 0.003 eV/Å or ten energies in a row lie within 0.04 meV per atom. It stops after 300 steps, or fewer in a cell of over 20 atoms, and has then settled only if its energy moved by under 2 meV per atom in the last fifth of those steps."], "values": {"volume_in_a_learned_potential_at_its_own_relaxed_structure_in_Å³_per_atom": 18.85, "formation_energy_in_a_learned_potential_at_its_own_relaxed_structures_in_eV_per_atom": -0.373, "energy_above_competing_phases_in_a_learned_potential_at_its_own_relaxed_structures_in_meV_per_atom": -43}, "structure": {"cell": {"a": 6.622, "b": 4.648, "c": 11.21, "beta": 101.6}, "sites": [["Pt", "2a", 0, 0, 0], ["Pt", "4e", 0.2232, 0.1616, 0.673], ["Pt", "4e", 0.3315, 0.6684, 0.0023], ["Se", "4e", 0.0887, 0.135, 0.3622], ["Se", "4e", 0.4861, 0.5399, 0.3559]], "relaxed_in": "r²SCAN", "starting_structure": "a measured one from the Crystallography Open Database"}, "notes_on_the_results": {"notes": ["Learned potentials relaxed the crystal again, with its symmetry kept, so the structure and all values here come from their relaxations and not from DFT's. They give no moments and no gap. This is PET-MAD's structure.", "Relaxed Pt₅Se₄: space group P2_1/c, 18 atoms in the primitive cell, 18.85 Å³ per atom, 12.64 g/cm³", "{\"group\": \"P2_1/c\", \"cell\": {\"a\": 6.627, \"b\": 4.664, \"c\": 11.223, \"beta\": 102.06}, \"sites\": [[\"Pt\", \"2a\", 0, 0, 0], [\"Pt\", \"4e\", 0.2219, 0.1597, 0.6719], [\"Pt\", \"4e\", 0.3319, 0.6691, 0.0023], [\"Se\", \"4e\", 0.0905, 0.136, 0.3622], [\"Se\", \"4e\", 0.4868, 0.5418, 0.3552]]}", "Neighbours: Pt1 has 2 Se at 2.45 Å and 4 Pt (2 at 2.68 and 2 at 2.69 Å). Pt2 has 4 Se (2 at 2.45, 1 at 2.59 and 1 at 2.65 Å) and 2 Pt at 2.66 and 2.69 Å [PtSe₄, with angles of 77 to 164°; 1 more Se at 3.40 Å]. Pt3 has 3 Se (1 at 2.45, 1 at 2.49 and 1 at 2.51 Å) and 3 Pt (1 at 2.66, 1 at 2.68 and 1 at 2.74 Å). Se1 has 4 Pt (3 at 2.45 and 1 at 2.65 Å). Se2 has 4 Pt at 2.45 to 2.59 Å.", "PET-MAD | r²SCAN | P2_1/c | 18.85 | −0.373 | −43", "PET-OMATPES | r²SCAN | P2_1/c | 18.79 | −0.373 | −38", "PET-OMat | PBE | P2_1/c | 19.15 | −0.313 | −35", "MACE-MPA-0 | PBE | P2_1/c | 19.25 | −0.311 | −46", "Each potential's energies are on its own scale. It relaxed the elements too, and the listed phases that were likeliest to compete: 5 compounds of other formulas. In PET-MAD the energy above these competing phases is −43 meV per atom, which is the height above the mixture.", "In PET-MAD and PET-OMATPES, the lowest mixture is 89% PtSe (structure by analogy, space group P4_2/mmc) and 11% elemental Pt (space group Fm-3m), by atoms. In PET-OMat, it is 89% PtSe (structure by analogy, space group R-3m) and 11% elemental Pt (space group Fm-3m), by atoms. In MACE-MPA-0, it is 74% Pt₂Se₃ (structure by analogy, space group R-3m) and 26% elemental Pt (space group Fm-3m), by atoms.", "Relaxing the crystal took 15 steps in PET-MAD, 11 steps in PET-OMATPES (from PET-MAD's result), 19 steps in PET-OMat and 17 steps in MACE-MPA-0."]}, "run_times": {"this_calculation": ["The learned potentials MACE-MPA-0, PET-MAD, PET-OMat and PET-OMATPES, relaxation in each, 10 runs: from 19 s (18 atoms) to 28 s (1 atom) on 4 vCPUs (AMD EPYC), summing to 4.1 min."]}}